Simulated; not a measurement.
{"formula": "Cs3Y2BiSe6", "space_group": "C2/m", "property": "refractive index and optical absorption", "method": {"name": "r²SCAN+rVV10 by independent particles, moved to HSE06's gap, without excitons, local fields, phonons or spin–orbit coupling", "program": "dft", "known_error": "In our tests on 54 crystals with direct gaps over 1.2 eV, it missed the refractive index measured below the gap by 3% on average, while Abbe numbers were about a quarter too high, and absorption near the edge was often only half the measured."}, "notes": ["If p, d or f levels of Bi form a band edge, spin–orbit coupling mixes them, which can brighten a weak or forbidden transition, though not one that parity forbids, and can shrink the spread between polarisations.", "The onsets share the error of HSE06's gap. In our tests on 56 compounds of Tl, Pb or Bi, HSE06 without spin–orbit coupling missed the measured gap by 0.5 eV on average, and was usually too wide.", "Coordinates of k are in the reciprocal axes of the conventional cell.", "The remaining notes are on the crystal's structure and ground state.", "Without spin–orbit coupling, the gap in r²SCAN+rVV10 of a compound of Pb, Bi or Po can be far wider than the real one, as it is in PbTe and Bi₂Te₃.", "With spin–orbit coupling a gap in r²SCAN+rVV10 is usually too narrow, so it needn't be nearer the real one than the gap without."], "caution": "Some of these results are doubtful; see the notes after them.", "structure": {"cell": {"a": 7.367, "b": 12.755, "c": 8.659, "beta": 106.45}, "sites": [["Cs", "2a", 0, 0, 0], ["Cs", "4g", 0, 0.3359, 0], ["Y", "4h", 0, 0.1669, 0.5], ["Bi", "2d", 0, 0.5, 0.5], ["Se", "4i", 0.222, 0, 0.6882], ["Se", "8j", 0.2334, 0.3297, 0.6892]], "relaxed_in": "r²SCAN+rVV10", "starting_structure": "a calculated one from the Alexandria database"}, "values": {"refractive_index_at_long_wavelengths": 2.45, "electronic_permittivity": 5.99, "refractive_index_at_589_nm": 2.64, "refractive_index_at_589_nm_by_polarisation": {"perpendicular to the ab plane": 2.52, "along b": 2.69, "along a": 2.7}, "birefringence_at_long_wavelengths": 0.121, "birefringence_at_589_nm": 0.173, "abbe_number": 9.6, "onset_of_direct_absorption_at_1_per_μm_eV": 3.39, "onset_above_band_gap_eV": 0.4, "onset_of_direct_absorption_at_10_per_μm_eV": 3.56, "direct_absorption_at_589_nm_per_μm": 0, "efficiency_of_an_ideal_solar_cell_0.5_μm_thick_by_direct_absorption_percent": 1.6}, "ground_state": {"method": "r²SCAN+rVV10", "program": "dft", "energy_above_hull_meV_per_atom": 0, "magnetic_order": "none"}, "notes_on_the_results": {"notes": ["Every transition is moved up by 0.47 eV, which makes the least direct gap 3.36 eV, as in HSE06. The band gap in HSE06 is 2.99 eV, and without phonons nothing is absorbed between the two.", "The transition across r²SCAN+rVV10's least direct gap, at a point near k = (0.4, 0.38, −0.46), is weak: its Kane energy 2|p|²/m is 0.29 eV, as a mean over polarisations. The first transition at that point whose mean Kane energy is 1 eV or more lies 0.66 eV higher.", "Some polarisation reaches 1 per μm at 3.36 eV, and at 3.53 eV all of them do, a spread of 0.17 eV. The first polarisation lies along a and the last nearly perpendicular to the ab plane, 89° apart.", "Up to 10 eV, the mean ε₂, smoothed by 0.1 eV, has peaks of 14 at 4.2 eV and 6.5 at 6.3 eV.", "Sunlight (AM1.5G) offers 1.9 mA/cm² above the band gap of 2.99 eV, of which a film 500 nm thick on a mirror, with no reflection at its front, absorbs 0.6 by direct transitions. With only the radiative loss of a perfect absorber with that gap, a film's efficiency would be 1.6%. With so indirect a gap a real film also absorbs with a phonon's help, as silicon does, and could be far more efficient.", "Spin–orbit coupling, which is left out, narrows the least direct gap by 0.75 eV, and may move the onsets by as much. The Abbe number would be lower, with the edge so near to blue light. A solar cell's efficiency could be far from this one."]}, "run_times": {"this_property": ["HSE06 single point with band energies (12 atoms, 3×3×3 k-mesh, bands at 7 k-points): 21 s on 16 vCPUs (AMD EPYC).", "r²SCAN+rVV10 single point with independent-particle optics (12 atoms, 48 k-points, 158 bands, k·p interpolation between the k-points): 3.5 min on 4 vCPUs (Intel Xeon).", "r²SCAN+rVV10 single point with independent-particle optics (12 atoms, 48 k-points, 1 k-point for the optics, 38 empty bands): 62 s on 4 vCPUs (Intel Xeon).", "Together these used 24 vCPU-minutes."]}}